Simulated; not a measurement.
{"formula": "SbF3", "space_group": "R-3", "property": "band gap", "method": {"name": "HSE06, without phonons or spin–orbit coupling, but for the values that name the coupling", "program": "dft", "known_error": "In our tests on crystals of molecules or rare-gas atoms, HSE06's gap was 2 to 4.6 eV narrower than our G₀W₀'s and 3.8 narrower than one measured band gap, though 0.3 above one edge of absorption."}, "notes": ["HSE06's band edges were sought on its k-mesh, at points where the ground state's bands lie at or near their edges, and where its own levels pointed to a narrower gap. So a place that symmetry doesn't fix is usually taken from those bands, and is only rough.", "The change that spin–orbit coupling makes to the gap is from HSE06 made self-consistent with it.", "Coordinates of k are in the reciprocal axes of the conventional cell."], "structure": {"cell": {"a": 6.249, "c": 14.235}, "sites": [["Sb", "6c", 0, 0, 0.1394], ["F", "18f", 0.0201, 0.2564, 0.2243]], "relaxed_in": "r²SCAN+rVV10", "starting_structure": "a calculated one from the Open Quantum Materials Database"}, "values": {"band_gap_eV": 5.9, "gap_type": "indirect", "valence_top_at": "Γ", "conduction_bottom_at": "zone-boundary point k = (0.5, 0, 0.5)", "least_direct_gap_eV": 6.29, "least_direct_gap_at": "near k = (0.45, −0.03, 0.29)", "band_gap_with_spin_orbit_eV": 5.86, "least_direct_gap_with_spin_orbit_eV": 6.24}, "measured": ["Measured on SbF3 (Ama2): optical gap 4.3 eV (UV-vis-NIR absorption edge)."], "ground_state": {"method": "r²SCAN+rVV10", "program": "dft", "energy_above_hull_meV_per_atom": 78, "band_gap_eV": 5.06, "band_gap_with_spin_orbit_eV": 5.02, "magnetic_order": "none"}, "notes_on_the_results": {"notes": ["The remaining notes are on the crystal's structure and ground state.", "The crystal lies 78 meV per atom above another structure of this formula, a measured one (COD 1527327) in space group Ama2."]}, "run_times": {"this_property": ["HSE06 single point with band energies, 2 runs (8 atoms): 9 s (50 k-points, bands at 3 k-points) and 17 s (3×3×3 k-mesh, bands at 2 k-points) on 16 vCPUs.", "HSE06+SOC single point with band energies (8 atoms, 3×3×3 k-mesh, bands at 2 k-points): 96 s on 16 vCPUs (Intel Xeon).", "Together these used 33 vCPU-minutes."]}}